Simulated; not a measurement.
{"formula": "ZrSe2", "space_group": "P6_3mc", "property": "spin–orbit splittings at the band edges", "method": {"name": "r²SCAN with spin–orbit coupling", "program": "dft", "known_error": "In our tests on 11 semiconductors with no atom heavier than tellurium, r²SCAN's split-off energies were typically 5% under the measured ones (in Carrier and Wei, arXiv:cond-mat/0403409), while its gaps are usually too narrow, and its spin splittings have had only one test against measurement (Sakano et al., arXiv:1205.3005)."}, "notes": ["The bands, and so the gap, were made self-consistent with spin–orbit coupling, with no atom moved."], "caution": "Some of these results are doubtful; see the notes after them.", "values": {"r²SCAN_gap_without_the_coupling_eV": 0.77, "r²SCAN_gap_with_the_coupling_eV": 0.62, "valence_top_at": "Γ", "conduction_bottom_at": "M", "valence_spin_splitting_meV": 0, "valence_spin_splitting_coefficient_α_eV_Å": "under 0.05", "conduction_spin_splitting_meV": 0, "conduction_spin_splitting_coefficient_α_eV_Å": "under 0.05"}, "measured": ["Measured on ZrSe2 (P-3m1): band gap 1.12 eV (single crystal, optical absorption).", "Measured on ZrSe2 (P-3m1): band gap 1.18 eV.", "Measured on ZrSe2 (1T, P-3m1): band gap 1.1 eV."], "structure": {"cell": {"a": 3.791, "c": 12.539}, "sites": [["Zr", "2b", "1/3", "2/3", 0], ["Se", "2a", 0, 0, 0.1252], ["Se", "2b", "1/3", "2/3", 0.3752]], "relaxed_in": "r²SCAN+rVV10", "starting_structure": "a calculated one from the Open Quantum Materials Database"}, "ground_state": {"method": "r²SCAN+rVV10", "program": "dft", "energy_above_hull_meV_per_atom": 6, "magnetic_order": "none"}, "notes_on_the_results": {"notes": ["Without the coupling, the valence edge at Γ has three levels within 26 meV. With it, the second pair of levels there lies 23 meV lower than the first, and the third 167 meV lower. The closest fit to one threefold level has a split-off energy of 154 meV. That doesn't count as a value, since without the coupling another level lies only 137 meV beyond them, and may be among those pairs.", "Without the coupling, the conduction edge isn't a threefold level that lies clear of the other bands, so it gets no split-off energy.", "Spins at the valence edge: the band's two branches lie within 1 meV of each other. Near Γ they have no splitting that is linear in k, or one with a coefficient under 0.05 eV Å.", "Spins at the conduction edge: the band's two branches lie within 1 meV of each other. Near M they have no splitting that is linear in k, or one with a coefficient under 0.05 eV Å.", "The remaining notes are on the crystal's structure and ground state.", "The crystal's relaxation began in space group Cmc2_1 with 6 atoms in the primitive cell, and ended within 0.03 Å of the higher symmetry of space group P6_3mc.", "The crystal lies 6 meV per atom above another structure of this formula, one from the Materials Project in space group P-3m1.", "At its size, the gap in r²SCAN+rVV10 is typically 20 to 40% too narrow, by our tests, and can be under half the real one."]}, "run_times": {"this_property": ["r²SCAN single point, 2 runs (6 atoms): 10 s (72 k-points) and 14 s (300 k-points) on 4 vCPUs.", "r²SCAN single point with band energies, 2 runs (6 atoms, 144 k-points): 11 s (bands at 13 k-points) and 24 s (bands at 154 k-points) on 4 vCPUs.", "r²SCAN+SOC single point with band energies (6 atoms, 96 k-points, with a search for the band edges over many further k-points): 28 s on 16 vCPUs (AMD EPYC).", "Together these used 11 vCPU-minutes."]}}